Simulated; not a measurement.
{"formula": "PNF2", "space_group": "Cmc2_1", "property": "electric field gradients and quadrupole couplings", "method": {"name": "r²SCAN+rVV10", "program": "dft", "known_error": "In our tests on 74 crystals, 83 quadrupole couplings of various elements lay typically 10% from the measured ones, and within 25% four times in five, though small ones can be far off."}, "notes": ["The gradients are for atoms at rest. Vzz is the tensor's principal value of largest size. A coupling is the size of eQVzz/h, for the isotope's tabulated quadrupole moment Q (Stone, IAEA, INDC(NDS)-0833, 2021).", "The remaining notes are on the crystal's structure and ground state.", "The gap of a halide in r²SCAN+rVV10 is typically 25 to 35% too narrow, by our tests."], "structure": {"cell": {"a": 8.373, "b": 5.143, "c": 4.907}, "sites": [["P", "4a", 0, 0.144, 0], ["N", "4a", 0, 0.0999, 0.3135], ["F", "8b", 0.1399, 0.3279, 0.9304]], "relaxed_in": "r²SCAN+rVV10", "starting_structure": "a calculated one from the Materials Project"}, "values": {"sites": {"P": {"Vzz_1e21_V_per_m2": -8.0, "asymmetry": 0.53}, "N": {"Vzz_1e21_V_per_m2": 6.4, "asymmetry": 0.14, "Vzz_axis": "at 23° to its shortest bond (to P)", "isotope": "14N", "quadrupole_coupling_size_MHz": 3.16, "highest_NQR_line_MHz": 2.48}, "F": {"Vzz_1e21_V_per_m2": 17.3, "asymmetry": 0.02}}}, "ground_state": {"method": "r²SCAN+rVV10", "program": "dft", "energy_above_hull_meV_per_atom": 0, "magnetic_order": "none"}, "notes_on_the_results": {"notes": ["By Löwdin's projections, N's p orbital along the axis of Vzz holds 1.31 electrons, and the two across it 1.64 each on average. These counts move charge from anions to cations, so they compare only between sites with like neighbours, and to about 0.03 electron. They can explain a change of tens of percent in a gradient, but no smaller one."]}, "run_times": {"this_property": ["r²SCAN+rVV10 single point with electric field gradients (8 atoms, 384 k-points): 13 s on 4 vCPUs (Intel Xeon).", "r²SCAN+rVV10 single point (8 atoms, 384 k-points): 10 s on 4 vCPUs (AMD EPYC).", "Together these used 92 vCPU-seconds."]}}